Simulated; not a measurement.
{"formula": "C8H12Br2O", "space_group": "P-1", "property": "electric field gradients and quadrupole couplings", "method": {"name": "r²SCAN+rVV10", "program": "dft", "known_error": "In our tests on 74 crystals, 83 quadrupole couplings of various elements lay typically 10% from the measured ones, and within 25% four times in five, though small ones can be far off."}, "notes": ["The gradients are for atoms at rest. Vzz is the tensor's principal value of largest size. A coupling is the size of eQVzz/h, for the isotope's tabulated quadrupole moment Q (Stone, IAEA, INDC(NDS)-0833, 2021). A site's number counts its element's sites in the structure's order.", "Our tests had no ²H. Where water or a CH₃, NH₃ or NH₄ group turns, a measured coupling is an average, and can be far smaller.", "The remaining notes are on the crystal's structure and ground state.", "In a crystal of molecules, the gap in r²SCAN+rVV10 was typically 35 to 45% narrower than by G₀W₀ in our tests."], "caution": "Some of these results are doubtful; see the notes after them.", "structure": {"cell": {"a": 7.489, "b": 7.595, "c": 8.355, "alpha": 111.75, "beta": 100.22, "gamma": 89.91}, "sites": [["C", "2i", 0.002, 0.268, 0.1181], ["C", "2i", 0.0299, 0.7838, 0.7283], ["C", "2i", 0.1425, 0.297, 0.4084], ["C", "2i", 0.1469, 0.4361, 0.2024], ["C", "2i", 0.3057, 0.1743, 0.3911], ["C", "2i", 0.3269, 0.4128, 0.1361], ["C", "2i", 0.3834, 0.1209, 0.2244], ["C", "2i", 0.4622, 0.2961, 0.2046], ["H", "2i", 0.0569, 0.9356, 0.7627], ["H", "2i", 0.0489, 0.1499, 0.0172], ["H", "2i", 0.1213, 0.6896, 0.9455], ["H", "2i", 0.0909, 0.5657, 0.1935], ["H", "2i", 0.117, 0.3393, 0.5419], ["H", "2i", 0.1436, 0.7117, 0.6728], ["H", "2i", 0.2826, 0.0373, 0.1086], ["H", "2i", 0.3911, 0.5522, 0.164], ["H", "2i", 0.4146, 0.2436, 0.504], ["H", "2i", 0.4377, 0.7463, 0.8807], ["H", "2i", 0.4937, 0.0293, 0.2348], ["H", "2i", 0.4625, 0.6091, 0.6668], ["O", "2i", 0.1913, 0.4691, 0.3868], ["Br", "2i", 0.2397, 0.9383, 0.424], ["Br", "2i", 0.2741, 0.3035, 0.8739]], "relaxed_in": "r²SCAN+rVV10", "starting_structure": "a measured one from the Crystallography Open Database"}, "values": {"sites": {"C1": {"Vzz_1e21_V_per_m2": 0.99, "asymmetry": 0.75}, "C2": {"Vzz_1e21_V_per_m2": 1.03, "asymmetry": 0.81}, "C3": {"Vzz_1e21_V_per_m2": 3.83, "asymmetry": 0.37}, "C4": {"Vzz_1e21_V_per_m2": 3.81, "asymmetry": 0.44}, "C5": {"Vzz_1e21_V_per_m2": 4.73, "asymmetry": 0.1}, "C6": {"Vzz_1e21_V_per_m2": 4.98, "asymmetry": 0.2}, "C7": {"Vzz_1e21_V_per_m2": -1.02, "asymmetry": 0.95}, "C8": {"Vzz_1e21_V_per_m2": -0.89, "asymmetry": 0.9}, "H1": {"Vzz_1e21_V_per_m2": 2.76, "asymmetry": 0.01, "isotope": "2H", "quadrupole_coupling_size_MHz": 0.191, "highest_NQR_line_MHz": 0.144}, "H2": {"Vzz_1e21_V_per_m2": 2.82, "asymmetry": 0.02, "isotope": "2H", "quadrupole_coupling_size_MHz": 0.195, "highest_NQR_line_MHz": 0.147}, "H3": {"Vzz_1e21_V_per_m2": 2.78, "asymmetry": 0.02, "isotope": "2H", "quadrupole_coupling_size_MHz": 0.192, "highest_NQR_line_MHz": 0.145}, "H4": {"Vzz_1e21_V_per_m2": 2.62, "asymmetry": 0.05, "isotope": "2H", "quadrupole_coupling_size_MHz": 0.181, "highest_NQR_line_MHz": 0.138}, "H5": {"Vzz_1e21_V_per_m2": 2.66, "asymmetry": 0.05, "isotope": "2H", "quadrupole_coupling_size_MHz": 0.184, "highest_NQR_line_MHz": 0.14}, "H6": {"Vzz_1e21_V_per_m2": 2.74, "asymmetry": 0.02, "isotope": "2H", "quadrupole_coupling_size_MHz": 0.189, "highest_NQR_line_MHz": 0.143}, "H7": {"Vzz_1e21_V_per_m2": 2.75, "asymmetry": 0.02, "isotope": "2H", "quadrupole_coupling_size_MHz": 0.19, "highest_NQR_line_MHz": 0.143}, "H8": {"Vzz_1e21_V_per_m2": 2.68, "asymmetry": 0.03, "isotope": "2H", "quadrupole_coupling_size_MHz": 0.185, "highest_NQR_line_MHz": 0.14}, "H9": {"Vzz_1e21_V_per_m2": 2.67, "asymmetry": 0.02, "isotope": "2H", "quadrupole_coupling_size_MHz": 0.185, "highest_NQR_line_MHz": 0.139}, "H10": {"Vzz_1e21_V_per_m2": 2.76, "asymmetry": 0.04, "isotope": "2H", "quadrupole_coupling_size_MHz": 0.191, "highest_NQR_line_MHz": 0.145}, "H11": {"Vzz_1e21_V_per_m2": 2.69, "asymmetry": 0.03, "isotope": "2H", "quadrupole_coupling_size_MHz": 0.186, "highest_NQR_line_MHz": 0.141}, "H12": {"Vzz_1e21_V_per_m2": 2.65, "asymmetry": 0.04, "isotope": "2H", "quadrupole_coupling_size_MHz": 0.183, "highest_NQR_line_MHz": 0.139}, "O": {"Vzz_1e21_V_per_m2": -18.0, "asymmetry": 0.97, "isotope": "17O", "quadrupole_coupling_size_MHz": 11.1, "highest_NQR_line_MHz": 2.96}, "Br1": {"Vzz_1e21_V_per_m2": 69.4, "asymmetry": 0.03, "Vzz_axis": "towards a neighbouring C", "isotope": "79Br", "quadrupole_coupling_size_MHz": 518, "highest_NQR_line_MHz": 259}, "Br2": {"Vzz_1e21_V_per_m2": 67.2, "asymmetry": 0.03, "Vzz_axis": "towards a neighbouring C", "isotope": "79Br", "quadrupole_coupling_size_MHz": 502, "highest_NQR_line_MHz": 251}}}, "ground_state": {"method": "r²SCAN+rVV10", "program": "dft", "energy_above_hull_meV_per_atom": 128, "magnetic_order": "none"}, "notes_on_the_results": {"notes": ["By Löwdin's projections, Br1's p orbital along the axis of Vzz holds 1.25 electrons, and the two across it 1.96 each on average; Br2's p orbital along the axis of Vzz holds 1.27 electrons, and the two across it 1.95 each on average. These counts move charge from anions to cations, so they compare only between sites with like neighbours, and to about 0.03 electron. In our tests such counts followed large changes of a gradient, but not always those of about 10%.", "Where the asymmetry is near 1, Vzz's sign and axis say little.", "The remaining notes are on the crystal's structure and ground state.", "Its volume ends 7% smaller than in the measured structure from which it began. The calculation leaves out thermal and zero-point expansion."]}, "run_times": {"this_property": ["r²SCAN+rVV10 single point with electric field gradients (46 atoms, 100 k-points): 20 s on 16 vCPUs (AMD EPYC).", "r²SCAN+rVV10 single point (46 atoms, 100 k-points): 16 s on 16 vCPUs (AMD EPYC).", "Together these used 9.6 vCPU-minutes."]}}